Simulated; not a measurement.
{"formula": "MnSnTeO6", "space_group": "P321", "property": "electronic permittivity and Born charges", "method": {"name": "HSE06 perturbation theory, with the ions held, on the structure from r²SCAN+U (U = 1.7 eV on Mn), in its magnetic order and averaged over that order's domains", "program": "dft", "known_error": "In our tests of HSE06 on 15 magnetic insulators, beside four in which it gave no value or didn't finish, the electronic permittivity was typically 6% from the measured one, and no crystal's mean error was much over 10%, except in two compounds of Eu, whose values were 20 and 51% too high."}, "notes": ["The indices and the reflectance, at normal incidence, hold well below the gap and above the vibrations, and the polarisability is by Clausius and Mossotti's relation. A single permittivity is a mean over directions, and the single index and the reflectance follow from the mean electronic permittivity. The principal indices are listed lowest first, and the birefringence is their spread.", "Tensors have x along a and y in the plane of a and b, and a Born tensor is that of the atom at its site's listed position, with a row for each direction of the field. An element's sites are numbered in the structure's order.", "The structure's stability wasn't tested in HSE06.", "The values leave out spin–orbit coupling.", "The remaining notes are on the crystal's structure and ground state.", "In our tests on oxides of divalent Mn or Ni, the gap in r²SCAN with a U was mostly too narrow, by up to 1.8 eV.", "r²SCAN+U can choose the wrong magnetic order, or give one to a crystal that really has none."], "caution": "Some of these results are doubtful; see the notes after them.", "values": {"electronic_permittivity": 3.82, "refractive_index": 1.95, "principal_refractive_indices": [1.902, 1.979, 1.979], "birefringence": 0.077, "reflectance_below_the_gap": 0.104, "electronic_polarisability_Å3_per_formula_unit": 12.5, "electronic_permittivity_tensor": [[3.91, 0, 0], [0, 3.91, 0], [0, 0, 3.62]], "born_charges_e": [{"site": "Mn", "mean": 2.59, "tensor": [[2.5, 0, 0], [0, 2.54, 0.02], [0, 0.2, 2.72]]}, {"site": "Sn", "mean": 4.24, "tensor": [[4.6, 0, 0], [0, 4.41, 0.06], [0, 0.62, 3.7]]}, {"site": "Te1", "mean": 5.37, "tensor": [[5.27, 0, 0], [0, 5.27, 0], [0, 0, 5.57]]}, {"site": "Te2", "mean": 4.93, "tensor": [[5.42, -0.16, 0], [0.16, 5.42, 0], [0, 0, 3.97]]}, {"site": "O1", "mean": -2.08, "tensor": [[-1.83, -0.14, -0.55], [-0.17, -2.26, -0.64], [-0.53, -0.62, -2.14]]}, {"site": "O2", "mean": -1.93, "tensor": [[-2.39, -0.03, -0.12], [-0.11, -1.74, -0.46], [-0.14, -0.46, -1.67]]}, {"site": "O3", "mean": -1.95, "tensor": [[-1.81, 0.29, 0.36], [0.18, -2.37, 0.32], [0.37, 0.35, -1.66]]}]}, "structure": {"cell": {"a": 8.827, "c": 4.809}, "sites": [["Mn", "3e", 0.3722, 0, 0], ["Sn", "3f", 0.7006, 0, 0.5], ["Te", "1a", 0, 0, 0], ["Te", "2d", "1/3", "2/3", 0.4913], ["O", "6g", 0.0951, 0.2073, 0.2249], ["O", "6g", 0.1254, 0.5908, 0.2712], ["O", "6g", 0.2243, 0.4548, 0.7144]], "relaxed_in": "r²SCAN+U (U = 1.7 eV on Mn)", "starting_structure": "a calculated one from the Open Quantum Materials Database"}, "ground_state": {"method": "r²SCAN+U", "program": "dft", "energy_above_hull_meV_per_atom": 0, "magnetic_order": "ferrimagnetic", "kind_of_order_is_decided_in_this_method": false}, "notes_on_the_results": {"notes": ["Where the gap without exact exchange is narrow or closed, as it is here, HSE06's electronic permittivity can be far off.", "The remaining notes are on the crystal's structure and ground state.", "The magnetic order is undecided, since the lowest states are too close to rank with confidence.", "The gap depends on the order: in r²SCAN+U and on the same k-points, another state, with opposed spins and no net moment, has a gap that is 0.23 eV wider."]}, "run_times": {"this_property": ["HSE06 single point (27 atoms, 36 k-points, spin-polarised): 1.8 min on 16 vCPUs (AMD EPYC).", "HSE06 DFPT permittivity and Born charges with their ground state (27 atoms, 36 k-points, further k-points of its own for the field's response, spin-polarised): 18 min on 32 vCPUs (AMD EPYC).", "Together these used 10 vCPU-hours."]}}